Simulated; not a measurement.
{"formula": "La3ZnAl2", "space_group": "P4/mmm", "property": "relaxed structure and formation energy", "method": {"name": "r²SCAN", "program": "dft", "known_error": "On alloys and other crystals with few anions or none in our tests, it missed measured formation enthalpies by 0.05 eV per atom and volumes by 1.5% on average. Its competing phases and elements may have used any of our builds. Put on one zero, their energies agreed within 0.13 meV per atom in nine of ten, but about one magnetic run in fifty ended in another state."}, "notes": ["The hull is built from a list of measured and predicted phases of these elements, in the same method. Most of those were relaxed by a learned potential and then loosely by DFT, which in a few left the potential's cell as it was.", "The states at the Fermi level are averaged over about 0.1 eV.", "A label such as La1 counts that element's sites, in the structure's order.", "The formation energy is relative to double hcp La, hcp Zn and fcc Al.", "Our list of phases has no other structure of this formula, so none was compared."], "values": {"formation_energy_eV_per_atom": -0.362, "energy_above_hull_meV_per_atom": 58, "cohesive_energy_eV_per_atom": 3.77, "band_gap_eV": 0.0, "states_at_fermi_level_per_eV_per_atom": 0.69, "unenhanced_sommerfeld_coefficient_mJ_per_K2_per_mol_of_atoms": 1.64, "density_g_per_cm3": 5.43, "volume_Å3_per_atom": 27.32, "magnetic_order": "none", "dimensions_of_bonding": 3, "is_polar": false, "nearest_neighbours_Å": {"La–Zn": 3.26, "La–Al": 3.28}, "neighbours": {"La1": "8 Al at 3.32 Å and 6 La (4 at 3.74 and 2 at 3.94 Å)", "La2": "4 Zn at 3.26 Å, 4 Al at 3.28 Å and 6 La (4 at 3.74, 1 at 3.81 and 1 at 3.94 Å)", "Zn": "8 La at 3.26 Å", "Al": "8 La (4 at 3.28 and 4 at 3.32 Å)"}, "shortest_distances_of_other_pairs_Å": {"Zn–Zn": 3.74, "Al–Al": 3.74, "Zn–Al": 3.84}, "lowest_mixture_of_other_formulas": [{"formula": "LaAl", "space_group": "Cmcm", "share_of_atoms": 0.667, "formation_energy_eV_per_atom": -0.466, "structure_is_from": "the Materials Project"}, {"formula": "LaZn", "space_group": "Pm-3m", "share_of_atoms": 0.333, "formation_energy_eV_per_atom": -0.329, "structure_is_from": "the Materials Project"}], "energy_above_that_mixture_meV_per_atom": 58}, "structure": {"cell": {"a": 3.744, "c": 11.693}, "sites": [["La", "1a", 0, 0, 0], ["La", "2g", 0, 0, 0.3371], ["Zn", "1d", 0.5, 0.5, 0.5], ["Al", "2h", 0.5, 0.5, 0.1719]], "relaxed_in": "r²SCAN", "before_relaxation": {"source": "a guess, made by putting other elements into a known structure and scaling its cell", "space_group": "P4/mmm", "cell": {"a": 3.717, "c": 11.679}, "sites": [["La", "1a", 0, 0, 0], ["La", "2g", 0, 0, 0.3549], ["Zn", "1d", 0.5, 0.5, 0.5], ["Al", "2h", 0.5, 0.5, 0.1795]]}}, "notes_on_the_results": {"notes": ["DFT reaches this structure both by itself and after a learned potential has taken the relaxation's first steps. No distortion of lower symmetry was looked for, except any that an order of spins or orbitals brings, so the crystal may be unstable against one.", "No lower state came from starting with parallel or opposed spins."]}, "run_times": {"relaxation_and_ground_state": ["The learned potential PET-MAD, first guess at the structure, which DFT may not use (6 atoms): 10 s on 4 vCPUs (AMD EPYC).", "r²SCAN single point, 13 runs: from 6 s (6 atoms, 64 k-points, spin-polarised) to 17 s (12 atoms, 98 k-points, spin-polarised, light settings) on 4 vCPUs (AMD EPYC), summing to 2.2 min.", "r²SCAN single point (12 atoms, 128 k-points, spin-polarised, light settings): 10 s on 16 vCPUs (AMD EPYC).", "r²SCAN relaxation, 3 runs (6 atoms): from 10 s (256 k-points, 2 steps) to 24 s (256 k-points, 8 steps) on 4 vCPUs (AMD EPYC), summing to 45 s.", "r²SCAN single point with band energies (6 atoms, 288 k-points, bands at 149 k-points): 15 s on 4 vCPUs (AMD EPYC).", "Together these used 16 vCPU-minutes."]}}